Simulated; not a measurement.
{"formula": "Co3Mn3Nb2O16", "space_group": "P1", "property": "Bader charges", "method": {"name": "r²SCAN+U (U = 2.3 eV on Co and 1.7 eV on Mn), with Bader's analysis of the density", "program": "our DFT code", "known_error": "In our tests on over 100 crystals, our DFT code's and VASP's mean charges of an element differed by 0.01 e in the median, and by about 0.3 e at most, in perchlorates, where our DFT code's match a calculation with all the electrons."}, "notes": ["Sites are numbered by element in the order of the structure's list, and are given only where an element's atoms differ by 0.05 e or more.", "A Bader charge is not an oxidation state: in a salt it's usually smaller, and in an alloy it also counts how the atoms share the space.", "Our own script averages the atoms' charges, and gives any maximum of the density on a bond between two like atoms of a non-metal or metalloid to those atoms.", "The remaining notes are on the crystal's structure and ground state.", "In our tests on oxides, the gap in r²SCAN with a U missed measured ones by 0.5 eV on average, and was about as often too wide as too narrow.", "r²SCAN+U can choose the wrong magnetic order, or give one to a crystal that really has none.", "With a U, an order of the d orbitals can distort a crystal far more than it really does."], "caution": "The crystal's structure or ground state is in some doubt; see the notes after the results.", "structure": {"cell": {"a": 5.658, "b": 5.675, "c": 9.158, "alpha": 89.05, "beta": 89.3, "gamma": 60.11}, "sites": [["Co", "1a", 0, 0, 0], ["Co", "1a", 0.1606, 0.668, 0.4981], ["Co", "1a", 0.6552, 0.1737, 0.4995], ["Mn", "1a", 0, 0.4955, 0.9966], ["Mn", "1a", 0.4936, 0, 0.9957], ["Mn", "1a", 0.6556, 0.6681, 0.4964], ["Nb", "1a", 0.1541, 0.1592, 0.715], ["Nb", "1a", 0.4972, 0.4863, 0.2168], ["O", "1a", 0.1615, 0.6651, 0.1125], ["O", "1a", 0.1654, 0.1656, 0.1037], ["O", "1a", 0.314, 0.3162, 0.8792], ["O", "1a", 0.3152, 0.8708, 0.8795], ["O", "1a", 0.3384, 0.3599, 0.3827], ["O", "1a", 0.3399, 0.8027, 0.3809], ["O", "1a", 0.4847, 0.5042, 0.6019], ["O", "1a", 0.4929, 0.9994, 0.6123], ["O", "1a", 0.6633, 0.6675, 0.1131], ["O", "1a", 0.665, 0.1574, 0.1136], ["O", "1a", 0.7882, 0.3608, 0.3797], ["O", "1a", 0.8284, 0.838, 0.4001], ["O", "1a", 0.8318, 0.8336, 0.8982], ["O", "1a", 0.8669, 0.3193, 0.8805], ["O", "1a", 0.9883, 0.9972, 0.6116], ["O", "1a", 0.9888, 0.5055, 0.6119]], "relaxed_in": "r²SCAN+U (U = 2.3 eV on Co and 1.7 eV on Mn)", "starting_structure": "a calculated one from the Materials Project"}, "values": {"mean_charges_e": {"Co": 1.58, "Mn": 2.0, "Nb": 2.87, "O": -1.03}, "charges_of_unlike_sites_e": {"Co1": 1.53, "Co2": 1.69, "Co3": 1.54, "O1": -1.11, "O2": -1.0, "O3": -1.02, "O4": -1.02, "O5": -0.97, "O6": -0.97, "O7": -0.94, "O8": -1.1, "O9": -1.13, "O10": -1.1, "O11": -1.02, "O12": -0.93, "O13": -0.99, "O14": -1.03, "O15": -1.06, "O16": -1.1}, "mean_basin_volumes_Å3": {"Co": 7.1, "Mn": 6.7, "Nb": 9.2, "O": 12.2}}, "ground_state": {"method": "r²SCAN+U", "program": "our DFT code", "energy_above_hull_meV_per_atom": 95, "magnetic_order": "ferromagnetic", "kind_of_order_is_decided_in_this_method": false}, "notes_on_the_results": {"notes": ["The remaining notes are on the crystal's structure and ground state.", "The crystal's relaxation began in space group Cm with 24 atoms in the primitive cell, and didn't keep that symmetry.", "The magnetic order is undecided, since the lowest states are too close to rank with confidence."]}, "run_times": {"this_property": ["Our DFT code, r²SCAN+U single point with Bader charges (24 atoms, 168 k-points, spin-polarised): 5.0 min on 16 vCPUs (AMD EPYC)."]}}